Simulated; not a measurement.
{"formula": "C7H7N2O8Pr", "space_group": "P-1", "property": "one free layer's structure and bands, and the energy to peel it off the crystal", "method": {"name": "r²SCAN+rVV10, with HSE06 for the gap that is marked so", "program": "our DFT code", "known_error": "In our tests its exfoliation energies lay within the wide scatter of measurements for three crystals and 35% under the one measurement for a fourth, the gaps of 11 monolayers were on average a fifth narrower than tunnelling spectra give on a substrate (which itself narrows them), and the ionisation energies of three dichalcogenides were within 0.15 eV of the usual values on a substrate, so that with the narrow gaps their affinities came out 0.4 to 0.6 eV too large, while wide-gap BN's ionisation energy was 1.5 eV too small. Those tests were all without HSE06."}, "notes": ["The layers touch through hydrogen atoms and may be held by hydrogen bonds, which hold none of the crystals in our tests.", "Here k is in the reciprocal vectors of the layer's cell.", "The band edges leave out the 4f levels of Pr, which may really lie in the gap and set the ionisation energy or the affinity.", "The layer's values leave out spin–orbit coupling.", "The shortest contact between the crystal's layers is N–H.", "The layer was relaxed with about 14 Å of vacuum between its images, keeping its symmetry, and wasn't tested for distortions or unstable vibrations. Its cell is converged to about 0.3% by its stress, with any steps made between relaxations in fixed cells.", "The space group and the ground state are the bulk crystal's, as are the sizes of the errors in the later notes, though their warnings about the method hold for the layer too.", "The remaining notes are on the crystal's structure and ground state.", "Pr is calculated as trivalent, with its 4f electrons held in the core, so their moment and levels are left out. Its PAW file is pslibrary's, regenerated with an added f projector that was set by agreement with VASP.", "Pr's filled 4f level can really lie above the anions' bands, and narrow the gap greatly.", "The gap in r²SCAN+rVV10 is usually too narrow, unless a real 4f level lies inside it."], "caution": "Some of these results are doubtful; see the notes after them.", "values": {"exfoliation_energy_meV_per_Å2": null, "exfoliation_energy_without_relaxing_the_layer_meV_per_Å2": 42.8, "layer_band_gap_eV": null, "layer_spacing_in_the_crystal_Å": 6.18, "shortest_contact_between_layers_Å": 1.72}, "structure": {"free_layer": {"layer_group_in_its_standard_setting": "p-1", "cell": {"a": 8.566, "b": 10.363, "gamma": 114.98}, "columns": ["element", "x", "y", "height_Å"], "atoms": [["Pr", 0.7591, 0.1668, -0.043], ["Pr", 0.2409, 0.8333, 0.043], ["C", 0.2631, 0.0401, -4.336], ["C", 0.9844, 0.8804, -4.232], ["C", 0.2942, 0.9924, -3.107], ["C", 0.014, 0.8309, -3.008], ["C", 0.4698, 0.0547, -2.486], ["C", 0.9979, 0.5022, -0.776], ["C", 0.0807, 0.0733, -0.005], ["C", 0.9193, 0.9267, 0.005], ["C", 0.0021, 0.4978, 0.776], ["C", 0.5302, 0.9453, 2.486], ["C", 0.986, 0.1691, 3.008], ["C", 0.7058, 0.0076, 3.107], ["C", 0.0156, 0.1196, 4.232], ["C", 0.7369, 0.9598, 4.336], ["O", 0.586, 0.1556, -3.058], ["O", 0.8675, 0.1279, -2.365], ["O", 0.4883, 0.9988, -1.385], ["O", 0.9028, 0.3886, -1.355], ["O", 0.0889, 0.6184, -1.323], ["O", 0.5446, 0.2781, -0.071], ["O", 0.225, 0.0681, -0.039], ["O", 0.9428, 0.816, -0.018], ["O", 0.0572, 0.184, 0.018], ["O", 0.775, 0.9319, 0.039], ["O", 0.4554, 0.7219, 0.071], ["O", 0.9111, 0.3816, 1.323], ["O", 0.0972, 0.6114, 1.355], ["O", 0.5117, 0.0012, 1.385], ["O", 0.1325, 0.8721, 2.365], ["O", 0.414, 0.8444, 3.058], ["N", 0.1078, 0.985, -4.9], ["N", 0.1689, 0.8883, -2.441], ["N", 0.8311, 0.1116, 2.441], ["N", 0.8922, 0.015, 4.9], ["H", 0.3669, 0.1246, -4.859], ["H", 0.8572, 0.8344, -4.679], ["H", 0.7767, 0.1434, -2.852], ["H", 0.9686, 0.2161, -2.48], ["H", 0.9135, 0.7453, -2.471], ["H", 0.5608, 0.3459, -0.774], ["H", 0.4208, 0.2131, -0.053], ["H", 0.5792, 0.7869, 0.053], ["H", 0.4392, 0.6541, 0.774], ["H", 0.0865, 0.2547, 2.471], ["H", 0.0314, 0.7839, 2.48], ["H", 0.2233, 0.8566, 2.852], ["H", 0.1428, 0.1656, 4.679], ["H", 0.6331, 0.8754, 4.859]], "relaxed_in": "r²SCAN+rVV10"}, "bulk_crystal": {"cell": {"a": 7.819, "b": 8.597, "c": 8.669, "alpha": 115.4, "beta": 100.06, "gamma": 97.36}, "sites": [["Pr", "2i", 0.1612, 0.4187, 0.1772], ["C", "2i", 0.0723, 0.9945, 0.0711], ["C", "2i", 0.1093, 0.3452, 0.7518], ["C", "2i", 0.2275, 0.2208, 0.7466], ["C", "2i", 0.243, 0.0894, 0.5891], ["C", "2i", 0.4189, 0.1297, 0.9016], ["C", "2i", 0.4337, -0.0032, 0.7436], ["C", "2i", 0.4407, 0.5246, 0.5658], ["O", "2i", 0.0074, 0.3245, 0.6136], ["O", "2i", 0.0563, 0.849, 0.0755], ["O", "2i", 0.0783, 0.7033, 0.713], ["O", "2i", 0.1142, 0.467, 0.9035], ["O", "2i", 0.1927, 0.1301, 0.171], ["O", "2i", 0.2827, 0.5251, 0.5035], ["O", "2i", 0.3004, 0.7264, 0.2503], ["O", "2i", 0.4907, 0.4394, 0.2783], ["N", "2i", 0.3128, 0.2386, 0.903], ["N", "2i", 0.344, 0.9756, 0.5883], ["H", "2i", 0.0231, 0.7168, 0.6106], ["H", "2i", 0.1606, 0.6299, 0.6638], ["H", "2i", 0.1723, 0.075, 0.4624], ["H", "2i", 0.2278, 0.7744, 0.1853], ["H", "2i", 0.3243, 0.8138, 0.3773], ["H", "2i", 0.4935, 0.1501, 0.0289], ["H", "2i", 0.4787, 0.0915, 0.2567]], "relaxed_in": "r²SCAN+rVV10", "starting_structure": "a measured one from the Crystallography Open Database"}}, "ground_state": {"method": "r²SCAN+rVV10", "program": "our DFT code", "energy_above_hull_meV_per_atom": 147, "magnetic_order_without_4f_moments": "none"}, "notes_on_the_results": {"notes": ["As the free layer relaxes it breaks or forms bonds (O–Pr goes from 2.84 to 3.34 Å), so it's no longer the crystal's layer. So the relaxed layer's figures are unreliable, and none is given as a value. Its structure is given as its runs left it.", "The layer changes its shape when it's freed, with atoms moving by up to 0.8 Å.", "Where the edges lie is less sure than the gap, since other valleys may come close.", "In HSE06, by our DFT code, at the same positions and without spin–orbit coupling, the layer's gap is 4.34 eV, direct or nearly so. The crystal's gap in HSE06 is 4.42 eV."]}, "run_times": {"this_property": ["Our DFT code, r²SCAN+rVV10 single point, 12 runs (50 atoms): from 13 s (45 k-points) to 22 s (9 k-points, cell with vacuum) on 16 vCPUs (AMD EPYC), summing to 3.1 min.", "Our DFT code, r²SCAN+rVV10 relaxation in a fixed cell, 8 runs (50 atoms): from 41 s (9 k-points, cell with vacuum, 9 steps) to 69 s (9 k-points, cell with vacuum, 12 steps) on 16 vCPUs (AMD EPYC), summing to 7.2 min.", "Our DFT code, r²SCAN+rVV10 single point with band energies, 2 runs (50 atoms, 9 k-points, cell with vacuum): 28 s (bands at 14 k-points) and 46 s (bands at 37 k-points) on 16 vCPUs (AMD EPYC).", "Our DFT code, HSE06 single point (50 atoms, 4 k-points, cell with vacuum): 4.5 min on 32 vCPUs (AMD EPYC).", "Our DFT code, HSE06 single point with band energies (50 atoms, 18 k-points, bands at 4 k-points): 3.9 min on 32 vCPUs (AMD EPYC).", "Together these used 7.6 vCPU-hours."]}}